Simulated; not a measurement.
{"formula": "Rb4SnO3", "space_group": "Cc", "property": "band gap", "method": {"name": "HSE06, without phonons or spin–orbit coupling, but for the values that name the coupling", "program": "dft", "known_error": "In our tests on 31 oxides and halides of Zn, Cd, Ga, In, Ge, Sn or Sb, HSE06's gap was nearly always narrower than the measured one, by 0.55 eV on average."}, "notes": ["HSE06's band edges were sought on its k-mesh, at points where the ground state's bands lie at or near their edges, and where its own levels pointed to a narrower gap. So a place that symmetry doesn't fix is usually taken from those bands, and is only rough.", "The change that spin–orbit coupling makes to the gap is from HSE06 made self-consistent with it.", "Coordinates of k are in the reciprocal axes of the conventional cell."], "caution": "The crystal's structure or ground state is in some doubt; see the notes after the results.", "structure": {"cell": {"a": 6.599, "b": 19.239, "c": 6.897, "beta": 114.52}, "sites": [["Rb", "4a", 0, 0.028, 0], ["Rb", "4a", 0.0006, 0.45, 0.0177], ["Rb", "4a", 0.0663, 0.2116, 0.1583], ["Rb", "4a", 0.4487, 0.3411, 0.0874], ["Sn", "4a", 0.0281, 0.3625, 0.5004], ["O", "4a", 0.205, 0.3422, 0.3225], ["O", "4a", 0.252, 0.4259, 0.7238], ["O", "4a", 0.294, 0.0702, 0.8066]], "relaxed_in": "r²SCAN+rVV10", "starting_structure": "a calculated one from the Alexandria database"}, "values": {"band_gap_eV": 2.69, "gap_type": "indirect", "valence_top_at": "Γ", "conduction_bottom_at": "zone-boundary point k = (0.5, 0.5, −0.5)", "least_direct_gap_eV": 2.75, "least_direct_gap_at": "near k = (0.44, 0, −0.44)", "band_gap_with_spin_orbit_eV": 2.69, "least_direct_gap_with_spin_orbit_eV": 2.75}, "ground_state": {"method": "r²SCAN+rVV10", "program": "dft", "energy_above_hull_meV_per_atom": 9, "band_gap_eV": 2.12, "band_gap_with_spin_orbit_eV": 2.12, "magnetic_order": "none"}, "notes_on_the_results": {"notes": ["The remaining notes are on the crystal's structure and ground state.", "The crystal's relaxation moved far from the starting structure.", "The crystal lies 9 meV per atom above another structure of this formula, one from the Materials Project in space group Pbca."]}, "run_times": {"this_property": ["HSE06 single point with band energies, 2 runs (16 atoms): 15 s (12 k-points, bands at 2 k-points) and 42 s (24 k-points, bands at 4 k-points) on 16 vCPUs.", "HSE06+SOC single point with band energies (16 atoms, 12 k-points, bands at 2 k-points): 2.4 min on 32 vCPUs (Intel Xeon).", "Together these used 92 vCPU-minutes."]}}